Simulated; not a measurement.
{"series": "Knocking atoms off bare Si(100), with buckled dimers (p(2×2)), along the normal", "what_changes": "the kicked atoms", "about": "These values are gathered from the members' own records, and the series may have further members that aren't given here. A pair of members is compared in the methods that have both. The methods disagree on it if two put it in opposite orders, each by more than any stated margin, and it's otherwise too close to tell if one is within that margin. Signs are counted likewise. A percentage is null where the mean size is within the margin. Agreement between methods doesn't show that they're right.", "quantities": [{"quantity": "the least kick that takes it off, in eV", "methods_and_checks": ["Molecular dynamics in r²SCAN in VASP, on few k-points, with each threshold found to within 3%. Where surfaces are compared, each has one site, chosen for its few bonds to the host, and beside a foreign atom if any is. It needn't be the easiest site. A group's atoms all get the same velocity, and the threshold for a recoil of just one of them could be quite different. A sample was searched again in other functionals. Three thresholds in r²SCAN were checked against electron-beam damage. A threshold's largest part is the energy to free an atom, which was checked by 24 elements' cohesive energies, without zero-point or spin–orbit terms. In r²SCAN those are a mean of 0.36 eV (6%) off, and the differences between elements 0.51 eV (25%), of which 94% have the right sign. The three thresholds meet the marks that were set beforehand, but those differences miss theirs, of 20%, so a comparison between elemental solids is rough."], "members": [{"member": "Si from atom 40, with 4 bonds to Si", "note": "It probably has to squeeze past another atom.", "r²SCAN": 10.2}, {"member": "Si from atom 49, with 3 bonds to Si", "note": "After a weaker kick it comes back while moving fast sideways, and might then bounce off.", "r²SCAN": 8.03}]}, {"quantity": "the frozen removal energy, in eV", "methods_and_checks": ["In VASP, on few k-points. The energy to take the kicked atoms far away with every atom frozen, theirs and the slab's, as single points on the r²SCAN structure. The slab and the free atoms are each neutral, and each the lowest that a few starting spins led to. The other methods start from r²SCAN's electronic states, and only rVV10 has long-range dispersion. Nothing relaxes, so it's more than a desorption energy. It can't be measured."], "members": [{"member": "Si from atom 40, with 4 bonds to Si", "r²SCAN": 8.08, "r²SCAN+rVV10": 8.23, "PBEsol": 8.19, "RPBE": 7.33, "HSE06": 8.23}, {"member": "Si from atom 49, with 3 bonds to Si", "r²SCAN": 6.34, "r²SCAN+rVV10": 6.47, "PBEsol": 6.44, "RPBE": 5.76, "HSE06": 6.47}], "agreement": {"margin": 0.1, "all methods": {"on_each_member's_sign": {"agree": 2, "disagree": 0}, "on_each_pair's_order": {"agree": 1, "disagree": 0}}, "r²SCAN+rVV10 against r²SCAN": {"on_each_member's_sign": {"agree": 2, "disagree": 0}, "on_each_pair's_order": {"agree": 1, "disagree": 0}, "mean_difference": 0.14, "mean_absolute_difference_as_percent_of_the_mean_size": 1.9, "mean_absolute_difference_in_changes_between_members_as_percent_of_their_mean_size": 1.1}, "PBEsol against r²SCAN": {"on_each_member's_sign": {"agree": 2, "disagree": 0}, "on_each_pair's_order": {"agree": 1, "disagree": 0}, "mean_difference": 0.105, "mean_absolute_difference_as_percent_of_the_mean_size": 1.5, "mean_absolute_difference_in_changes_between_members_as_percent_of_their_mean_size": 0.6}, "RPBE against r²SCAN": {"on_each_member's_sign": {"agree": 2, "disagree": 0}, "on_each_pair's_order": {"agree": 1, "disagree": 0}, "mean_difference": -0.665, "mean_absolute_difference_as_percent_of_the_mean_size": 9.2, "mean_absolute_difference_in_changes_between_members_as_percent_of_their_mean_size": 9.8}, "HSE06 against r²SCAN": {"on_each_member's_sign": {"agree": 2, "disagree": 0}, "on_each_pair's_order": {"agree": 1, "disagree": 0}, "mean_difference": 0.14, "mean_absolute_difference_as_percent_of_the_mean_size": 1.9, "mean_absolute_difference_in_changes_between_members_as_percent_of_their_mean_size": 1.1}}}]}